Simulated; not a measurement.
{"formula": "Ti2RhAuAl2", "space_group": "P-6m2", "property": "magnetic moments under pressure", "method": {"name": "r²SCAN, from cells of slightly less and more volume with the shape and atoms relaxed, at 0 K", "program": "dft", "known_error": "In our tests of r²SCAN on three strongly magnetic metals, the net moment's fall with pressure was within 12% of the measured one in two of them, but three times too small in YFe₂, and in 29 crystals whose d ln m/d ln V was 1 or more, another meta-GGA found no magnetic order in half, and typically differed by a factor of two in the rest."}, "notes": ["The values leave out spin–orbit coupling.", "The remaining notes are on the crystal's structure and ground state.", "r²SCAN can give a metal moments that are too large, or that the real one lacks, and can choose the wrong order."], "structure": {"cell": {"a": 4.413, "c": 5.537}, "sites": [["Ti", "2g", 0, 0, 0.2308], ["Rh", "1c", "1/3", "2/3", 0], ["Au", "1f", "2/3", "1/3", 0.5], ["Al", "1d", "1/3", "2/3", 0.5], ["Al", "1e", "2/3", "1/3", 0]], "relaxed_in": "r²SCAN", "starting_structure": "a calculated one from the Open Quantum Materials Database"}, "values": {"log_moment_slope_with_log_volume": 2.29, "hydrostatic_bulk_modulus_GPa": 146}, "ground_state": {"method": "r²SCAN", "program": "dft", "energy_above_hull_meV_per_atom": 57, "magnetic_order": "antiferromagnetic"}, "notes_on_the_results": {"notes": ["With 2% less and more volume (steps of 0.02 in ln V), and the shape and atoms relaxed, in the same magnetic order, the pressure changes by +3.04 and −2.79 GPa, which is a bulk modulus of 146 GPa. Each 1% of volume changes a by 0.24% and c by 0.52%.", "The integral of the spin density's size, which is 0.23 μB per atom, changes by −4.64% when squeezed and by +4.53% when stretched, so d ln m/d ln V is 2.29."]}, "run_times": {"this_property": ["r²SCAN relaxation in a fixed cell, 6 runs (12 atoms, 540 k-points, spin-polarised): from 37 s (2 steps) to 67 s (3 steps) on 16 vCPUs, summing to 4.8 min."]}}